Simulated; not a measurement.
{"formula": "RbLiZnH4", "space_group": "P2_1/m", "property": "spin–orbit splittings at the band edges", "method": {"name": "r²SCAN with spin–orbit coupling", "program": "dft", "known_error": "In our tests on 11 semiconductors with no atom heavier than tellurium, r²SCAN's split-off energies were typically 5% under the measured ones (in Carrier and Wei, arXiv:cond-mat/0403409), while its gaps are usually too narrow, and its spin splittings have had only one test against measurement (Sakano et al., arXiv:1205.3005)."}, "notes": ["The bands, and so the gap, were made self-consistent with spin–orbit coupling, with no atom moved.", "The crystal has an inversion, which with time reversal keeps every level twofold, so no band's spins are split.", "Coordinates of k are in the reciprocal axes of the conventional cell.", "The remaining notes are on the crystal's structure and ground state.", "The gap in r²SCAN is typically 20 to 30% too narrow, by our tests."], "values": {"r²SCAN_gap_without_the_coupling_eV": 4.68, "r²SCAN_gap_with_the_coupling_eV": 4.68, "valence_top_at": "zone-boundary point k = (0, 0, 0.5)", "conduction_bottom_at": "near k = (0.28, 0.01, −0.06)", "valence_spin_splitting_meV": 0, "valence_spin_splitting_coefficient_α_eV_Å": 0, "conduction_spin_splitting_meV": 0, "conduction_spin_splitting_coefficient_α_eV_Å": 0}, "structure": {"cell": {"a": 4.838, "b": 5.635, "c": 7.549, "beta": 105.06}, "sites": [["Rb", "2e", 0.2327, 0.25, 0.1339], ["Li", "2e", 0.8488, 0.25, 0.5022], ["Zn", "2e", 0.371, 0.25, 0.6974], ["H", "2e", 0.4779, 0.25, 0.5128], ["H", "2e", 0.6208, 0.25, 0.8866], ["H", "4f", 0.1524, 0.0186, 0.6849]], "relaxed_in": "r²SCAN", "starting_structure": "a calculated one from the Alexandria database"}, "ground_state": {"method": "r²SCAN", "program": "dft", "energy_above_hull_meV_per_atom": 17, "magnetic_order": "none"}, "notes_on_the_results": {"notes": ["Without the coupling, neither edge is a threefold level that lies clear of the other bands, so no split-off energy is given."]}, "run_times": {"this_property": ["r²SCAN+SOC single point with band energies (14 atoms, 54 k-points, with a search for the band edges over many further k-points): 8 s on 16 vCPUs (Intel Xeon)."]}}